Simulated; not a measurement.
{"formula": "Ti2MnCu", "space_group": "Fm-3m", "property": "magnetic ground state among collinear orders", "method": {"name": "r²SCAN", "program": "dft", "known_error": "On metals of V to Ni other than oxides and halides in our tests, it told rightly whether a magnet has a net moment or is an antiferromagnet in 82 of 96, made strong magnets' net moments 14% too large on average, and gave moments to 13 of 22 that have no magnetic order. Its competing phases and elements may have used any of our builds. Put on one zero, their energies agreed within 0.13 meV per atom in nine of ten, but about one magnetic run in fifty ended in another state."}, "values": {"magnetic_order": "none", "kind_of_order_is_decided_in_this_method": true, "net_moment_μB_per_formula_unit": 0.0}, "structure": {"cell": {"a": 6.007}, "sites": [["Ti", "8c", 0.25, 0.25, 0.25], ["Mn", "4a", 0, 0, 0], ["Cu", "4b", 0.5, 0.5, 0.5]], "relaxed_in": "r²SCAN", "starting_structure": "a calculated one from the Alexandria database"}, "ground_state": {"method": "r²SCAN", "program": "dft", "energy_above_hull_meV_per_atom": 73}, "notes_on_the_results": {"notes": ["Another structure of this formula, one from OQMD in space group P4/mmm, lies 58 meV per atom below the crystal.", "No lower state came from starting with parallel or opposed spins."]}}